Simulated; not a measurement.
{"formula": "Y2Ir3PtGe4", "space_group": "P-4m2", "property": "Mössbauer parameters", "of": {"nucleus": "193Ir"}, "method": {"name": "r²SCAN", "program": "dft", "known_error": "These runs use's own PAW data, which differ from the ground state's."}, "notes": ["Spin–orbit coupling is left out, which can move the gradients at and beside Ir and Pt. In our tests it moved some heavy elements' by next to nothing, and Bi's in Bi₂Se₃ by over half."], "caution": "Some of these results are doubtful; see the notes after them.", "structure": {"cell": {"a": 4.169, "c": 10.26}, "sites": [["Y", "2g", 0, 0.5, 0.2579], ["Ir", "1a", 0, 0, 0], ["Ir", "2g", 0, 0.5, 0.6291], ["Pt", "1b", 0.5, 0.5, 0], ["Ge", "1c", 0.5, 0.5, 0.5], ["Ge", "1d", 0, 0, 0.5], ["Ge", "2g", 0, 0.5, 0.8619]], "relaxed_in": "r²SCAN", "starting_structure": "a calculated one from the Alexandria database"}, "values": {"sites": {"Ir1": {"isomer_shift_mm_per_s": -0.74, "quadrupole_splitting_mm_per_s": -0.83, "Vzz_1e21_V_per_m2": -5.4, "asymmetry": 0, "Vzz_axis": "along c"}, "Ir2": {"isomer_shift_mm_per_s": 0.76, "quadrupole_splitting_mm_per_s": 0.31, "Vzz_1e21_V_per_m2": 1.92, "asymmetry": 0.47, "Vzz_axis": "at right angles to c"}}, "mean_isomer_shift_mm_per_s": 0.26}, "ground_state": {"method": "r²SCAN", "program": "dft", "energy_above_hull_meV_per_atom": 34, "magnetic_order": "none"}, "notes_on_the_results": {"notes": ["The parameters are for atoms at rest. Velocities are for the γ ray of 73 keV. The splitting has the sign of eQVzz, for the ground level's tabulated quadrupole moment Q of +751 mb (Stone, IAEA, INDC(NDS)-0833, 2021). A site's number counts its element's sites in the structure's order.", "At Ir2, a coarser mesh of k-points changes the quadrupole splitting by 0.04 mm/s.", "By Löwdin's projections in the DFT code, Ir1's d orbitals hold 8.11 electrons, and dxy + dx²−y² − (dxz + dyz)/2 − dz² is −0.14, with z along the axis of Vzz; Ir2's d orbitals hold 8.15 electrons, and dxy + dx²−y² − (dxz + dyz)/2 − dz² is +0.02, with z along the axis of Vzz. These counts move charge from anions to cations, so they compare only between sites with like neighbours, and to about 0.03 electron. A positive imbalance makes Vzz more positive, but uneven p orbitals, which aren't counted, often outweigh it.", "The isomer shift is against Ir metal, from the density at the nucleus by a straight line that is fitted to the measured shifts of 7 sites. So few sites make the known error itself unsure, and five of them are complex ions, which we calculated in salts of our own choice."]}, "run_times": {"this_property": ["r²SCAN single point with electric field gradients (10 atoms, 2,250 k-points): 89 s on 4 vCPUs (Intel Xeon).", "r²SCAN single point with electric field gradients on a coarser k-mesh as a check (10 atoms, 1,024 k-points): 90 s on 4 vCPUs (Intel Xeon).", "r²SCAN single point (10 atoms, 486 k-points): 43 s on 4 vCPUs (AMD EPYC).", "Together these used 15 vCPU-minutes."]}}